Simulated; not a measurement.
{"property": "binding energies and charge levels of a defect pair", "host": "zinc-blende ZnS", "formula": "ZnS", "space_group": "F-43m", "defect": "Cl on a site of S next to Na on a site of Zn", "symbol": "Cl_S–Na_Zn", "method": "The defects' values and the gaps are calculated by DFT, and not measured. The main ones are the hybrid HSE06's, with r²SCAN's beside them where those were obtained. The program is the DFT code (and for some runs version 0.2.0), a plane-wave PAW code, at 420 eV, with one mean-value k-point in each supercell. In every functional the cell is held at r²SCAN's lattice, and the host's sites and the distances between them are r²SCAN's. At each charge r²SCAN relaxed many starts in the small cell (sites, bonds made or broken, spins and random moves), and the best of those in the main cell. HSE06 then relaxed the best few at the charges that might be stable, with further starts where a carrier might settle on one atom. Charged cells have Kumagai and Oba's correction (Phys. Rev. B 89, 195205), by our own code, with the static permittivity. Band edges are the perfect crystal's in the same functional, a hybrid's from a coarse mesh plus r²SCAN's change to a fine one, and they aren't shifted to the measured gap. As a check of the size, r²SCAN's lowest structures were relaxed again in the large cell. There is no spin–orbit coupling, dispersion term or vibrational energy. Each run's spin is collinear and fixed. Open shells with no net spin were tried only on dangling bonds in a covalent crystal, or where some moments had turned over by themselves. Holes on separate anions were mostly tried only with parallel spins, so their net spin is undecided.", "known_error": "Against 60 measured levels of pairs, most of them in Si and none a deep one in an oxide, this method's HSE06 missed by 0.09 eV on average and by at most 0.42, so close levels or spins may be in the wrong order, and 14 of the 60 came out metastable or at or beyond a band's edge. Against 18 measured binding energies HSE06 missed by 0.21 eV on average and by at most 0.74, nearly always binding too strongly. Other functionals' values weren't checked against measurements. Levels in wide-gap oxides and nitrides are probably less sure, since they move with the share of exact exchange. The large cell moved about 95% of r²SCAN's levels and bindings by 0.09 eV or less, though it tends to move a layered host's further. Searching 61 defects again, with three times the random moves, found a lower state in HSE06 for 5 of them, by 0.2 to 0.5 eV, and at 7 of 183 stable charges.", "definitions": "The two parts are nearest neighbours of their kinds of site, and an interstitial lies beside its partner or on an atom beside it. A binding energy is the separate parts' energy less the pair's, so it's positive where they attract. At a fixed charge the parts share it in the cheapest way that their counted states allow, which may leave a hole (h⁺) or an electron (e⁻) to the crystal. At a given Fermi level each has its own stable charge, and electrons come and go at that level. A neutral defect is the lowest of its neutral state and its charged ones with their carriers given to the crystal, at the band's edge or self-trapped. Each charge has the lowest sites, shape and spin that were found for it, so a level may join states on unlike sites. Levels are thermodynamic. Stable charges, structures and unlabelled values are HSE06's. A level at or just beyond an edge is of a localised state, and may lie inside the real gap, above all where HSE06's is too narrow. Another functional's values are for the same charges, from its own valence band, and may lie outside its own gap. They're left out where no such state was obtained in it, or its lowest isn't counted. A state isn't counted if a carrier has over 30% of its weight spread on the far half of the atoms, so shallow, hydrogen-like levels are missing, and such a donor or acceptor shows as charged across the gap. Nor is one in which the host breaks down at an extreme charge, by joining its anions with more holes than the parts bring or by further atoms leaving their sites, though most that have a milder charge's shape do count, as do most pairs with v_O at +2. Such states weren't searched in full. A state's energy is its cell's less the perfect cell's, with its electrons exchanged at the valence band's top and no reservoir for its atoms. Its nearest atoms are in Å from its middle. An atom's moment is the spin in its share of the cell, which can be a neighbour's dangling bond's. A small v is a vacancy.", "notes_with_values_in_HSE06_unless_they_name_another_method": ["Some of these results are doubtful; see the notes after them."], "band_gap_eV": {"HSE06": 3.37, "r2SCAN": 2.7}, "binding_energies": {"at_fixed_charge": [{"reaction": "Cl_S(+1) + Na_Zn(-1) → Cl_S–Na_Zn(0)", "binding_eV": {"HSE06": 0.92, "r2SCAN": 0.9, "r2SCAN_in_the_large_cell": 0.9}}], "by_fermi_level_in_HSE06": [{"fermi_level": "the valence band's top", "reaction": "Cl_S(+1) + Na_Zn(-1) → Cl_S–Na_Zn(0)", "binding_eV": {"HSE06": 0.92}}, {"fermi_level": "mid-gap", "reaction": "Cl_S(+1) + Na_Zn(-1) → Cl_S–Na_Zn(0)", "binding_eV": {"HSE06": 0.92}}, {"fermi_level": "the conduction band's bottom", "reaction": "Cl_S(+1) + Na_Zn(-1) → Cl_S–Na_Zn(0)", "binding_eV": {"HSE06": 0.92}}], "between_neutral_defects_in_HSE06": {"binding_eV": {"HSE06": 4.29}, "with_their_carriers_in_the_crystal": ["Cl_S(+1)", "Na_Zn(-1)"]}, "further_apart_in_r2SCAN": {"charge": 0, "about": "Some pairings beyond nearest neighbours, on the nearest pair's kinds of site, each relaxed once at its spin, with no search. A negative energy means that it's bound more strongly.", "pairings": [{"sites_apart_Å": 4.47, "energy_above_the_nearest_pair_eV": {"r2SCAN": 0.55}}]}}, "stable_charges_in_HSE06": [0], "charge_transition_levels": [], "parts_alone": {"Cl_S": {"stable_charges_in_HSE06": [1], "charge_transition_levels": [], "levels_at_or_just_beyond_an_edge_in_HSE06": [{"transition": "(+1/-1)", "above_valence_band_eV": {"HSE06": 3.39, "r2SCAN": 2.84, "r2SCAN_in_the_large_cell": 2.84}, "below_conduction_band_in_HSE06_eV": -0.02}]}, "Na_Zn": {"stable_charges_in_HSE06": [-1], "charge_transition_levels": []}}, "states": [{"method": "HSE06", "charge": 0, "stable_for_fermi_levels_eV": [0.0, 3.37], "net_spin_μB": 0, "structure": "One Na lies on a 4-fold site of Zn, with 3 S at 2.55 to 2.56 Å and 1 Cl at 2.56 Å. One Cl lies 0.39 Å from a 4-fold site of S, with 3 Zn at 2.49 to 2.50 Å and 1 Na at 2.56 Å. Those two atoms are 2.56 Å apart.", "energy_eV": {"HSE06": 1654.766}, "of_which_Kumagai_Oba_correction_eV": 0, "nearest_atoms": ["Na 0.74 0.74 -0.74", "Cl -0.74 -0.74 0.74", "Zn 0.96 -2.03 2.03", "Zn -2.03 -2.03 -0.96", "Zn -2.03 0.96 2.03", "S -0.61 2.27 -2.27", "S 2.27 -0.62 -2.27", "S 2.27 2.27 0.62"]}, {"method": "HSE06", "charge": -1, "stable_for_fermi_levels_eV": null, "net_spin_μB": 1, "structure": "One Zn lies between the sites, with 3 S at 2.33 Å and 3 Zn at 2.96 to 2.97 Å. One Na lies on a 4-fold site of Zn, with 1 Cl at 2.53 Å and 3 S at 2.56 to 2.59 Å. One Cl lies 0.44 Å from a 4-fold site of S, with 2 Zn at 2.39 Å and 1 Na at 2.53 Å. A 4-fold site of Zn is empty, 1.05 Å from the Zn, 3.57 Å from the Na and 2.27 Å from the Cl. Its largest moments, in μB, are 0.32 on Zn.", "energy_eV": {"HSE06": 1658.892}, "of_which_Kumagai_Oba_correction_eV": 0.147}], "search": {"charges_tried": [-2, -1, 0, 1, 2], "r2SCAN_relaxations_in_the_small_cell": 247, "r2SCAN_relaxations_in_the_main_cell": 17, "HSE06_relaxations": 4}, "host_crystal": {"lattice": "relaxed in r²SCAN", "primitive_cell_Å": ["2.6945 -2.6945 0.0000", "-2.6945 0.0000 -2.6945", "2.6945 2.6945 0.0000"], "atoms_Å": ["Zn 0.0000 0.0000 0.0000", "S 1.3472 -1.3472 -1.3472"], "static_permittivity_in_r2SCAN_xx_yy_zz": [8.5, 8.5, 8.5], "supercells": {"small": {"atoms": 64, "nearest_image_Å": 10.8}, "main": {"atoms": 216, "nearest_image_Å": 16.2, "matrix": [[-3, 0, 3], [-3, 0, -3], [-3, -6, -3]], "k_point": [0.23, -0.23, -0.25]}, "large": {"atoms": 512, "nearest_image_Å": 21.6}}}, "notes_on_the_results": {"notes_with_values_in_HSE06_unless_they_name_another_method": ["Cl_S(-1) has more of the host's atoms off their sites than at +1, so its further carriers may be held by the rearranged host as much as by the defect.", "Na_Zn(0) has a state whose carrier is too diffuse for this cell (35% of it is on the far half of the atoms), which isn't counted. As the cell gives it, it would be stable by up to 0.18 eV, so a level near that band may be missing."]}, "run_times": ["search of many r²SCAN relaxations, four at a time, in the small cell, 9 runs (64 atoms): 753 to 1,742 s each on 16 vCPUs (AMD EPYC).", "r²SCAN relaxation, in the main cell, 19 runs: 4 to 15 s each on one H100.", "HSE06 band edges, in the primitive cell (2 atoms): 10 s on 32 vCPUs (AMD EPYC).", "r²SCAN band edges, in the primitive cell, 2 runs (2 atoms): 5 to 21 s each on 32 vCPUs (AMD EPYC).", "HSE06 relaxation, in the main cell, 5 runs: 10 to 1,526 s each on one H100.", "r²SCAN relaxation, in the large cell, 2 runs: 10 to 15 s each on one H100."]}